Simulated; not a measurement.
{"step": "CNH* → CN* + H*", "covered_by": "CN*, 6 in the cell, or 6.4 a nm²", "face": "NiAl(110)", "about": "Part of a network of reactions for the thermal atomic layer deposition of NiAl on itself. The slab was cut from the crystal at rev-vdW-DF2's lattice (a = 2.881 Å), and is 6.2 Å thick, with its lowest 50% of atoms held and Al and Ni outermost. In rev-vdW-DF2 it had the lowest surface energy of 8 endings of 5 low-index faces that aren't polar, each in its smallest cell, at chemical potentials midway between those of the film's equilibria with its two neighbouring solids. In rev-vdW-DF2's tests of this slab with Cl, CO and an adatom, a finer k-mesh than the energies' moved an energy of adsorption by up to 0.02 eV (1.2%), a wider cell (where the site was the same) by 0.01 eV (1.1%), and more held layers by 0.04 eV (2.9%), where the percentages are of those energies' mean size.", "method": "Plane-wave PAW DFT in our DFT code. rev-vdW-DF2 made the structures and vibrations, from starts that learned potentials proposed, and r²SCAN+rVV10, optB88-vdW and RPBE are single points on those structures. optB88-vdW is close kin to rev-vdW-DF2, so their agreement shows little. RPBE has no dispersion, so it binds large fragments too weakly, to the slab and to each other. A star marks what is adsorbed. Energies are electronic, with no zero-point energy unless they say so. PET-MAD ran with D3 dispersion. The slab is Al32Ni32, with its lowest 32 atoms held, in a cell of 0.94 nm² by 22.5 Å, with a dipole correction. Its k-mesh is 2×2 shifted for structures and 3×3 for energies, which are extrapolated from a Gaussian smearing of 0.2 eV. Each energy had a search for lower electronic states. rev-vdW-DF2's also tested for a magnet, and the other methods have spin only where it found one. In a bond or a structure the slab's atoms are marked (s) and the layer's (l), and z is from the slab's highest atom under the layer alone. Atoms count as bonded within 1.22 times the sum of their covalent radii plus 0.1 Å, and hollows of different stacking aren't told apart. Wavenumbers are with the slab held still, so by the reduced mass the stretch of a bond to one of its atoms is too low, by up to about half where that atom is much the lighter. The layer is held still too, so the stretch of a heavy atom's bond to one of its light atoms can be several times too low. The layer's copies are spectators, and whatever the equation names is added to them. Every structure has that same count, which stay whole on the slab but are arranged anew, and its energy is taken against the layer alone, as its own search arranged it, which needn't be the lowest way. What is added can squeeze the spectators into the rest of a small cell, which can cost more than on a wide face at this coverage. Only a metal atom that is added, bare or in a complex, may bond to spectators, and not if one of its ligands is their like. Any other bond to one counts as another species, and so as another step. Whether such a layer would form, or last at a process's temperature, isn't tested here. Each reactant and product is at its lowest found, in a cell of its own with the whole layer.", "the_layer_alone_in_rev-vdW-DF2": {"copies_by_their_bonds": {"C to 1 Al and 1 Ni; N to 1 Al": 3, "C to 1 Al and 2 Ni; N to 1 Al and 2 Ni": 2, "C to 1 Al and 2 Ni; N to 1 Al and 1 Ni": 1}}, "search": "The learned potential PET-MAD began 18 scans and 40 guesses with the bonds half made, tried tops in 64 further arrangements of the spectators, and refined the lowest. DFT tried 3 of its lowest paths, and a lower one may exist. Moves between sites, of the spectators too, are taken to be faster than the step.", "known_errors": ["Against 15 barriers of small molecules on Ru, Rh, Ir and NiAl, derived from measurements (three are those of functionals that match molecular beams, one of them RPBE), the mean absolute error was 0.41 eV (46% of the mean size) in rev-vdW-DF2, 0.50 (55%) in r²SCAN+rVV10, 0.35 (39%) in optB88-vdW and 0.16 (18%) in RPBE. On average rev-vdW-DF2 put the 7 from the gas 0.56 eV (77%) too low, the 5 splittings on the surface 0.29 eV (31%) too low and the 3 recombinations 0.28 eV (22%) too high. In rev-vdW-DF2, 29 differences between them of over 0.2 eV (0.87 on average) were 58% off, and 86% had the right sign. So rev-vdW-DF2 missed our pass mark (0.2 eV and 25%, with differences under 50% off and 85% right in sign). RPBE met it. Trends between faces are barely tested. No measured case had a halogen, a precursor or a large ligand, or was on Mo or a silicide.", "That check is of clean faces. Among spectators only two values were checked, water's binding among O on Ru and CO's barrier to burning among O on Rh (with 0.44 of a layer, against the measured 0.5), and the mean absolute error was 0.18 eV (20% of the mean size) in rev-vdW-DF2, 0.33 (37%) in r²SCAN+rVV10, 0.18 (21%) in optB88-vdW and 0.27 (30%) in RPBE. These are too few for a pass.", "A lower arrangement may exist. A fragment that is no step's reactant has seldom had such a start.", "Of 161 random states and tops on covered faces, a search twice as long from another seed found one lower by over 0.1 eV for 29 (18%), by 1.12 eV at most, and only a higher one for 25. It found one for 1 of the 2 that had none.", "In 14 random cases with no spin in the narrower cells, VASP's r²SCAN+rVV10 gave the saddles' heights over their two ends within 0.008 eV of this program's on average (1.0% of their mean size), and 0.04 eV at worst."], "outcome": "The top is a saddle that was converged on DFT's forces, with a negative curvature along its mode. DFT relaxations from its two sides gave the structures before and after it. Those could stop at 0.05 eV/Å, so either may be a shelf and no true minimum.", "top_above_the_reactants_eV": {"covered": {"rev-vdW-DF2": 1.55, "r²SCAN+rVV10": 1.59, "optB88-vdW": 1.55, "RPBE": 1.62, "range": "0.07 eV, 4% of their mean size (0.04 eV without RPBE)"}, "clean": {"rev-vdW-DF2": 0.93, "r²SCAN+rVV10": 0.95, "optB88-vdW": 0.96, "RPBE": 0.91}}, "top_above_the_products_eV": {"covered": {"rev-vdW-DF2": 1.23, "r²SCAN+rVV10": 1.3, "optB88-vdW": 1.32, "RPBE": 1.31, "range": "0.09 eV, 7% of their mean size (0.09 eV without RPBE)"}, "clean": {"rev-vdW-DF2": 0.99, "r²SCAN+rVV10": 1.14, "optB88-vdW": 1.02, "RPBE": 1.0}}, "reaction_energy_eV": {"covered": {"rev-vdW-DF2": 0.32, "r²SCAN+rVV10": 0.3, "optB88-vdW": 0.23, "RPBE": 0.32, "range": "0.09 eV, 31% of their mean size (0.09 eV without RPBE)", "signs": "agree"}, "clean": {"rev-vdW-DF2": -0.06, "r²SCAN+rVV10": -0.19, "optB88-vdW": -0.07, "RPBE": -0.08}}, "rise_of_the_top_from_the_clean_face_eV": {"rev-vdW-DF2": 1.27, "r²SCAN+rVV10": 1.47, "optB88-vdW": 1.24, "RPBE": 1.17, "range": "0.30 eV, 23% of their mean size (0.23 eV without RPBE)", "signs": "agree"}, "rates": {"about": "By transition-state theory, at kT/h over the highest in free energy of the top and the two sides, with no tunnelling, diffusion or count of equivalent paths. Where two fragments meet, a constant is per site, and is to be multiplied by both coverages. The adsorbate's atoms vibrate harmonically on a rigid slab, with imaginary modes and those under 50 cm⁻¹ raised to that, which understates the entropy of what is loosely bound. They leave out the layer's own vibrations and the entropy of its arrangements.", "°C": [200, 300, 400], "forward": {"rev-vdW-DF2_zero_point_change_to_the_top_eV": -0.16, "rev-vdW-DF2_prefactor_over_the_top_at_300_°C_per_s": "3.0e+12", "log10_rate_constant_per_s": {"rev-vdW-DF2": [-2.3, 0.3, 2.1], "r²SCAN+rVV10": [-2.8, -0.1, 1.8], "optB88-vdW": [-2.4, 0.2, 2.1], "RPBE": [-3.1, -0.4, 1.6], "range": [0.8, 0.7, 0.5], "range_without_RPBE": [0.5, 0.4, 0.3]}}, "backward": {"rev-vdW-DF2_zero_point_change_to_the_top_eV": -0.07, "rev-vdW-DF2_prefactor_over_the_top_at_300_°C_per_s": "2.7e+13", "log10_rate_constant_per_s": {"rev-vdW-DF2": [1.0, 3.2, 4.8], "r²SCAN+rVV10": [0.2, 2.6, 4.3], "optB88-vdW": [0.0, 2.4, 4.1], "RPBE": [0.1, 2.5, 4.2], "range": [1.0, 0.8, 0.7], "range_without_RPBE": [1.0, 0.8, 0.7]}}}, "in_rev-vdW-DF2": {"apart": {"CNH*": "C to 1 Ni", "CN*": "C to 1 Al and 2 Ni; N to 1 Al and 2 Ni", "H*": "H to 2 Ni"}, "along_the_path": {"before": {"eV_against_the_top_on_the_structures_mesh": -1.49, "parting_N2–H3_Å": 1.02, "bonded": "C to 1 Ni"}, "top": {"eV_against_the_top_on_the_structures_mesh": 0.0, "parting_N2–H3_Å": 1.44, "bonded": "C to 2 Al and 2 Ni; H to 1 Ni"}, "after": {"eV_against_the_top_on_the_structures_mesh": -0.96, "parting_N2–H3_Å": 3.47, "bonded": "C to 1 Al and 1 Ni; H to 1 Ni"}}, "at_the_top": {"bonds_to_the_slab_Å": {"C1–Ni(s)": [1.83, 2.26], "C1–Al(s)": [2.48, 2.5], "H3–Ni(s)": [1.62]}, "own_bonds_Å": {"C1–N2": 1.22}, "bader_charge_e": -0.68, "bader_charges_e": {"C1": 0.32, "N2": -1.08, "H3": 0.07}, "work_function_eV": {"the_layer_alone": 5.68, "with_it": 6.36}, "wavenumbers_cm-1": "1120i 101 181 301 364 398 495 1440 1777", "to_the_nearest_spectators_Å": ["H3–C(l) 2.79", "H3–C(l) 3.26", "C1–N(l) 3.40"], "structure_Å": "C1 0.00 0.00 1.26; N2 -0.45 -0.85 2.01; H3 -0.88 -2.02 1.29; Al(s) -1.80 0.98 -0.14; Al(s) 1.53 -1.36 -0.17; Ni(s) 0.61 0.91 -0.22; Ni(s) -0.96 -1.41 -0.22; C(l) -3.21 -3.54 1.54; C(l) 1.10 -4.61 1.15; N(l) 2.62 -2.17 1.24"}}, "run_times": ["a search for a fragment's layers with the learned potential PET-MAD (96 atoms): 3,418 s on 16 vCPUs (AMD EPYC).", "anneals by molecular dynamics, and relaxations with a learned potential, and not DFT (76 atoms): 113 s on one shared H100.", "relaxations with a learned potential, and not DFT (76 atoms): 1 s on one shared H100.", "rev-vdW-DF2 relaxation of a slab in our DFT code, 5 runs (76 atoms): 31 to 131 s each on 16 vCPUs (AMD EPYC).", "rev-vdW-DF2 single point on a slab in our DFT code, with a search for lower electronic states, 3 runs (76 to 79 atoms): 15 to 232 s each on 16 vCPUs (AMD EPYC, Intel Xeon).", "a search for a fragment's poses with the learned potential PET-MAD (67 atoms): 118 s on 16 vCPUs (AMD EPYC).", "a search for a step's saddles with the learned potential PET-MAD, 2 runs (67 to 79 atoms): 636 to 1,540 s each on 16 vCPUs (AMD EPYC).", "a search for a fragment's poses among spectators with the learned potential PET-MAD (79 atoms): 347 s on 16 vCPUs (Intel Xeon).", "rev-vdW-DF2 search for a saddle and its ends in our DFT code, with the learned potential PET-MAD choosing the steps (79 atoms): 780 s on 16 vCPUs (AMD EPYC).", "r²SCAN+rVV10 single point on a slab in our DFT code, with a search for lower electronic states, 2 runs (76 to 79 atoms): 74 to 89 s each on 16 vCPUs (AMD EPYC).", "optB88-vdW single point on a slab in our DFT code, with a search for lower electronic states, 2 runs (76 to 79 atoms): 29 to 66 s each on 16 vCPUs (AMD EPYC, Intel Xeon).", "RPBE single point on a slab in our DFT code, with a search for lower electronic states, 2 runs (76 to 79 atoms): 25 to 37 s each on 16 vCPUs (AMD EPYC, Intel Xeon).", "rev-vdW-DF2 force constants of an adsorbate by finite differences in our DFT code (79 atoms): 378 s on 16 vCPUs (Intel Xeon)."]}